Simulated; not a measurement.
{"formula": "Ag2PbOsCl8", "space_group": "P2/m", "property": "Bader charges", "method": {"name": "r²SCAN+rVV10, with Bader's analysis of the density", "program": "our DFT code", "known_error": "In our tests on over 100 crystals, our DFT code's and VASP's mean charges of an element differed by 0.01 e in the median, and by about 0.3 e at most, in perchlorates, where our DFT code's match a calculation with all the electrons."}, "notes": ["Sites are numbered by element in the order of the structure's list, and are given only where an element's atoms differ by 0.05 e or more.", "A Bader charge is not an oxidation state: in a salt it's usually smaller, and in an alloy it also counts how the atoms share the space.", "Our own script averages the atoms' charges, and gives any maximum of the density on a bond between two like atoms of a non-metal or metalloid to those atoms.", "Electrons between the atoms, as in an electride, count as an atom's unless the density has a maximum there.", "The values leave out spin–orbit coupling.", "The remaining notes are on the crystal's structure and ground state.", "Without a U, r²SCAN+rVV10 can turn an insulating oxide or halide with moments into a metal.", "The magnetic orders were compared without spin–orbit coupling, which is strong on Os, and can change which is lowest.", "r²SCAN+rVV10 can give a metal moments that are too large, or that the real one lacks, and can choose the wrong order."], "structure": {"cell": {"a": 5.824, "b": 8.133, "c": 6.61, "beta": 111.2}, "sites": [["Ag", "2i", 0, 0.2388, 0], ["Pb", "1c", 0, 0, 0.5], ["Os", "1f", 0, 0.5, 0.5], ["Cl", "2m", 0.2832, 0, 0.2242], ["Cl", "2n", 0.2116, 0.5, 0.2636], ["Cl", "4o", 0.2615, 0.2959, 0.7134]], "relaxed_in": "r²SCAN+rVV10", "starting_structure": "a calculated one from the Alexandria database"}, "values": {"mean_charges_e": {"Ag": 0.62, "Pb": 1.35, "Os": 1.46, "Cl": -0.51}, "charges_of_unlike_sites_e": {"Cl1": -0.61, "Cl2": -0.44, "Cl3": -0.49}, "mean_basin_volumes_Å3": {"Ag": 19.5, "Pb": 23.8, "Os": 13.8, "Cl": 26.9}}, "ground_state": {"method": "r²SCAN+rVV10", "program": "our DFT code", "energy_above_hull_meV_per_atom": 46, "magnetic_order": "antiferromagnetic"}, "notes_on_the_results": {"notes": ["The remaining notes are on the crystal's structure and ground state.", "The crystal's relaxation began in space group P-1 with 12 atoms in the primitive cell, and ended within 0.03 Å of the higher symmetry of space group P2/m.", "Spin–orbit coupling takes the ground state's density of states at the Fermi level from 0.24 to 0.33 per eV per atom."]}, "run_times": {"this_property": ["Our DFT code, r²SCAN+rVV10 single point with Bader charges (24 atoms, 168 k-points, spin-polarised): 2.2 min on 16 vCPUs (Intel Xeon)."]}}